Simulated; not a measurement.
{"formula": "FrKMnCl4", "space_group": "P2_1/m", "property": "band gap", "method": {"name": "HSE06, without phonons or spin–orbit coupling, but for the values that name the coupling", "program": "dft"}, "notes": ["Excitations within a partly filled d shell can absorb light far below this gap.", "That is with the moments along c, and is only an estimate, since a magnet's band edges may be other states in the two methods.", "The remaining notes are on the crystal's structure and ground state.", "Nearly all the compounds of Fr from which the hull is built are copies of like elements' compounds, so a missing competing phase is likelier than usual.", "r²SCAN+U+rVV10 can choose the wrong magnetic order, or give one to a crystal that really has none."], "caution": "The crystal's structure or ground state is in some doubt; see the notes after the results.", "structure": {"cell": {"a": 6.426, "b": 7.241, "c": 10.213, "beta": 113.92}, "sites": [["Fr", "2e", 0.1586, 0.25, 0.4066], ["K", "2e", 0.3113, 0.25, 0.9732], ["Mn", "2e", 0.6709, 0.25, 0.7897], ["Cl", "2e", 0.8897, 0.25, 0.6555], ["Cl", "2e", 0.8786, 0.25, 0.0406], ["Cl", "4f", 0.5652, 0.489, 0.2561]], "relaxed_in": "r²SCAN+U+rVV10 (U = 1.7 eV on Mn)", "starting_structure": "a guess, made by putting other elements into another crystal's structure, with its cell estimated from like compounds, by learned potentials and a fit to DFT's volumes"}, "values": {"band_gap_eV": 5.2, "gap_type": "direct", "valence_top_at": "Γ", "conduction_bottom_at": "Γ", "least_direct_gap_eV": 5.2, "band_gap_with_spin_orbit_eV": 5.2, "sizes_of_the_largest_moments_within_atomic_spheres_μB": {"Mn": 4.28}}, "ground_state": {"method": "r²SCAN+U+rVV10", "program": "dft", "energy_above_hull_meV_per_atom": 52, "band_gap_eV": 4.48, "band_gap_with_spin_orbit_eV": 4.48, "magnetic_order": "antiferromagnetic"}, "notes_on_the_results": {"notes": ["Spin–orbit coupling doesn't change the gap in r²SCAN+U+rVV10 on this structure, and so is taken not to change HSE06's.", "The remaining notes are on the crystal's structure and ground state.", "The crystal's relaxation moved far from the starting structure."], "on_the_method": {"known_error": "We have no test on such salts of divalent manganese, and in our tests on ten ionic halides without moments, to which it gave 4 to 6 eV, HSE06 was 1.1 to 2.6 eV narrower than the measured band gap."}}, "run_times": {"this_property": ["HSE06 single point with band energies (14 atoms, 12 k-points, bands at 6 k-points, spin-polarised): 24 s on 32 vCPUs (Intel Xeon)."]}}